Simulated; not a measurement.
{"formula": "CaSc3Ag4", "space_group": "P4/mmm", "property": "relaxed structure and formation energy", "method": {"name": "r²SCAN", "program": "dft", "known_error": "On alloys and other crystals with few anions or none in our tests, it missed measured formation enthalpies by 0.05 eV per atom and volumes by 1.5% on average. Its competing phases and elements may have used any of our builds. Put on one zero, their energies agreed within 0.13 meV per atom in nine of ten, but about one magnetic run in fifty ended in another state."}, "notes": ["A learned potential took the relaxation's first steps, and DFT finished it. No distortion of lower symmetry was looked for, except any that an order of spins or orbitals brings, so the crystal may be unstable against one.", "The hull is built from a list of measured and predicted phases of these elements, in the same method. Most of those were relaxed by a learned potential and then loosely by DFT, which in a few left the potential's cell as it was.", "In our tests the cohesive energies of 22 transition metals missed by 0.4 eV per atom on average, and a compound carries its elements' errors in proportion.", "The states at the Fermi level are averaged over about 0.1 eV.", "A label such as Sc1 counts that element's sites, in the structure's order.", "The formation energy is relative to fcc Ca, hcp Sc (ferromagnetic in r²SCAN, unlike the real metal; the moments lower that metal by about 40 meV per Sc atom) and fcc Ag.", "Our list of phases has no other structure of this formula, so none was compared."], "values": {"formation_energy_eV_per_atom": -0.239, "energy_above_hull_meV_per_atom": 37, "cohesive_energy_eV_per_atom": 3.44, "band_gap_eV": 0.0, "states_at_fermi_level_per_eV_per_atom": 0.73, "unenhanced_sommerfeld_coefficient_mJ_per_K2_per_mol_of_atoms": 1.72, "density_g_per_cm3": 6.01, "volume_Å3_per_atom": 20.95, "magnetic_order": "none", "dimensions_of_bonding": 3, "is_polar": false, "nearest_neighbours_Å": {"Sc–Ag": 2.93, "Ca–Ag": 3.09}, "neighbours": {"Ca": "8 Ag at 3.09 Å and 6 Sc (4 at 3.47 and 2 at 3.49 Å)", "Sc1": "8 Ag at 2.93 Å, 4 Sc at 3.47 Å and 2 Ca at 3.49 Å", "Sc2": "8 Ag at 3.09 Å, 4 Ca at 3.47 Å and 2 Sc at 3.49 Å", "Sc3": "8 Ag at 2.93 Å and 6 Sc (4 at 3.47 and 2 at 3.49 Å)", "Ag": "6 Sc (4 at 2.93 and 2 at 3.09 Å), 2 Ca at 3.09 Å and 5 Ag (1 at 3.22 and 4 at 3.47 Å)"}, "lowest_mixture_of_other_formulas": [{"formula": "ScAg", "space_group": "Pm-3m", "share_of_atoms": 0.75, "formation_energy_eV_per_atom": -0.266, "structure_is_from": "the Materials Project"}, {"formula": "CaAg", "space_group": "Cmcm", "share_of_atoms": 0.25, "formation_energy_eV_per_atom": -0.306, "structure_is_from": "the Materials Project"}], "energy_above_that_mixture_meV_per_atom": 37}, "structure": {"cell": {"a": 4.903, "c": 6.973}, "sites": [["Ca", "1a", 0, 0, 0], ["Sc", "1b", 0, 0, 0.5], ["Sc", "1c", 0.5, 0.5, 0], ["Sc", "1d", 0.5, 0.5, 0.5], ["Ag", "4i", 0, 0.5, 0.2692]], "relaxed_in": "r²SCAN", "before_relaxation": {"source": "a calculated one from the Alexandria database", "space_group": "P4/mmm", "cell": {"a": 4.934, "c": 7.005}, "sites": [["Ca", "1a", 0, 0, 0], ["Sc", "1b", 0, 0, 0.5], ["Sc", "1c", 0.5, 0.5, 0], ["Sc", "1d", 0.5, 0.5, 0.5], ["Ag", "4i", 0, 0.5, 0.2676]]}}, "notes_on_the_results": {"notes": ["No lower state came from starting with parallel or opposed spins."]}, "run_times": {"relaxation_and_ground_state": ["The learned potential PET-MAD, first guess at the structure, which DFT may not use (8 atoms): 11 s on 4 vCPUs (AMD EPYC).", "r²SCAN single point, 11 runs: from 7 s (8 atoms, 245 k-points, light settings) to 24 s (16 atoms, 96 k-points, spin-polarised, light settings) on 4 vCPUs (AMD EPYC), summing to 2.5 min.", "r²SCAN single point, 2 runs (16 atoms, spin-polarised, light settings): 17 s (96 k-points) and 25 s (128 k-points) on 16 vCPUs (AMD EPYC).", "r²SCAN relaxation (8 atoms, 216 k-points, 4 steps): 18 s on 4 vCPUs (AMD EPYC).", "r²SCAN relaxation (8 atoms, 490 k-points, 4 steps): 8 s on 16 vCPUs (AMD EPYC).", "r²SCAN single point with band energies (8 atoms, 256 k-points, bands at 144 k-points): 15 s on 4 vCPUs (AMD EPYC).", "Together these used 26 vCPU-minutes."]}}